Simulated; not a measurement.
{"formula": "Tl2U2ZrSe6", "space_group": "C2/m", "property": "band gap", "method": {"name": "HSE06, without phonons or spin–orbit coupling", "program": "dft", "known_error": "We have no test on such magnets, and in our tests on four magnetic dioxides of actinides HSE06 missed the measured gap by 0.3 eV on average."}, "notes": ["The least direct gap is taken within one spin.", "Spin–orbit coupling, which is left out, may narrow or close this gap.", "In our tests on 202 insulators with thallium, it took 0.15 eV off the gap in the median, and up to 1.0.", "HSE06 with spin–orbit coupling isn't set up here for magnets.", "Coordinates of k are in the reciprocal axes of the conventional cell.", "The remaining notes are on the crystal's structure and ground state.", "A partly filled 5f shell has several states in r²SCAN, and a calculation can end in one that is up to 0.1 eV per atom above the lowest, with another gap and another ranking of the magnetic orders.", "The ground state's moments on uranium are the spins alone, without the orbital moments that spin–orbit coupling brings. The real moments on uranium, and their order, may be quite different, or they may vanish.", "r²SCAN puts the filled 5f levels of uranium too high and the empty ones too low, which can close a gap, and then makes its magnetic order unreliable.", "r²SCAN+rVV10 can give a metal moments that are too large, or that the real one lacks, and can choose the wrong order."], "caution": "The crystal's structure or ground state is in some doubt; see the notes after the results.", "values": {"band_gap_eV": 0.44, "gap_type": "indirect", "valence_top_at": "zone-boundary point k = (0, 0, 0.5)", "conduction_bottom_at": "zone-boundary point k = (0, 1, 0)", "least_direct_gap_eV": 0.63, "least_direct_gap_at": "zone-boundary point k = (0, 1, 0)", "band_gap_with_spin_orbit_eV": null}, "structure": {"cell": {"a": 7.094, "b": 12.202, "c": 8.093, "beta": 107.43}, "sites": [["Tl", "4g", 0, 0.1712, 0], ["U", "4h", 0, 0.3331, 0.5], ["Zr", "2c", 0, 0, 0.5], ["Se", "4i", 0.242, 0, 0.2921], ["Se", "8j", 0.2293, 0.1565, 0.7068]], "relaxed_in": "r²SCAN+rVV10", "starting_structure": "a calculated one from the Alexandria database"}, "ground_state": {"method": "r²SCAN+rVV10", "program": "dft", "energy_above_hull_meV_per_atom": 36, "band_gap_eV": 0.0, "band_gap_with_spin_orbit_eV": 0.0, "magnetic_order": "ferromagnetic", "kind_of_order_is_decided_in_this_method": false}, "notes_on_the_results": {"notes": ["Both edges belong to the majority spin.", "The remaining notes are on the crystal's structure and ground state.", "The magnetic order is undecided, since an order that lay near or below parallel spins in rougher runs has no final run on this structure.", "The gap depends on the magnetic order: on the k-points of the final runs in r²SCAN+rVV10, an order with opposed spins at +17.0 meV per U has a gap of about 0.3 eV, where the given order has none.", "The ground state's bands, in r²SCAN+rVV10, touch or overlap only slightly, and that functional can close a real gap.", "Spin–orbit coupling takes the ground state's density of states at the Fermi level from 0.07 to 0.09 per eV per atom."]}, "run_times": {"this_property": ["HSE06 single point with band energies, 3 runs (11 atoms, 48 k-points, spin-polarised): from 6.8 min to 33 min (both of those: bands at 5 k-points) on 32 vCPUs, summing to 66 min.", "PBEsol+U single point, 2 runs (11 atoms, 8 k-points, spin-polarised): 30 s to 3.0 min each on 4 vCPUs.", "PBEsol+U search for the lowest filling of the orbitals (11 atoms, 8 k-points, spin-polarised, light settings): 2.0 min on 4 vCPUs (AMD EPYC).", "Together these used 35 vCPU-hours."]}}